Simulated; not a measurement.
{"material": "amorphous Hf₄₀La₂₅Ta₂₃Sr₁₂ oxide", "nominal_atomic_percent": {"Hf": 13.94, "La": 8.71, "O": 65.16, "Sr": 4.18, "Ta": 8.01}, "how_its_cells_were_made": "The learned potential PET-MAD-S 1.6 cooled 6 melts of about 100 atoms (starting temperature 4300 to 4500 K) at 94 to 99 K/ps, with its pressure corrected to DFT's, to 45% of their starting temperature, and then to 300 K in a few ps. VASP, in r²SCAN+rVV10 without spin, then relaxed each glass's atoms and volume at 0 K. Springs kept the hot anions from pairing. So fast a quench leaves more disorder than a real glass has, and the composition may really crystallise or unmix.", "cell": "Number 6 of 6. One cell's values scatter about the glass's.", "atoms_in_the_cell": {"Hf": 14, "La": 8, "O": 64, "Sr": 4, "Ta": 8}, "structure": {"method": "A learned potential's quench, last relaxed in r²SCAN+rVV10 by our DFT code.", "cubic_cell_side_angstrom": 11.113, "positions_angstrom": {"Hf": [[1.09, 5.02, 8.58], [1.72, 7.96, 9.95], [9.78, 10.05, 0.86], [3.08, 2.2, 9.01], [7.05, 2.62, 8.5], [0.85, 10.94, 9.15], [8.14, 5.05, 6.06], [2.59, 3.21, 5.96], [1.46, 8.1, 2.43], [1.98, 2.91, 0.56], [9.55, 0.55, 3.72], [10.63, 2.48, 7.17], [6.71, 10.1, 9.55], [2.96, 5.03, 3.3]], "La": [[10.36, 5.85, 1.14], [6.35, 10.54, 3.39], [4.68, 0.23, 6.8], [9.52, 7.41, 8.78], [4.57, 5.38, 7.51], [3.42, 10.47, 1.02], [0.25, 5.95, 5.16], [6.74, 8.39, 6.49]], "O": [[10.61, 3.85, 8.75], [11.01, 6.32, 7.45], [1.55, 2.98, 7.8], [8.58, 4.05, 1.38], [6.79, 0.65, 7.96], [10.33, 10.86, 10.29], [5.18, 10.78, 10.62], [8.38, 6.34, 10.78], [10.03, 5.08, 3.36], [2.13, 7.78, 5.3], [7.72, 6.47, 7.47], [5.8, 5.13, 9.69], [9.34, 1.36, 5.64], [2.57, 7.79, 0.72], [4.09, 2.75, 7.21], [2.89, 6.69, 9.02], [8.62, 7.6, 2.09], [1.56, 3.84, 4.12], [2.61, 4.07, 9.95], [0.3, 3.83, 0.78], [5.81, 8.97, 1.72], [4.82, 7.07, 5.94], [2.17, 9.93, 10.33], [9.32, 9.79, 5.33], [6.76, 3.89, 7.01], [8.67, 10.03, 2.81], [9.82, 4.08, 6.09], [3.39, 4.06, 1.69], [0.09, 8.64, 1.05], [4.7, 9.69, 5.08], [0.34, 6.44, 10.11], [10.51, 2.43, 3.45], [10.93, 8.15, 3.8], [0.52, 8.93, 8.57], [10.79, 0.31, 7.51], [6.23, 6.12, 1.15], [6.09, 3.35, 0.77], [7.53, 4.33, 4.23], [1.33, 6.16, 2.75], [0.86, 2.07, 5.7], [3.96, 6.81, 3.22], [5.24, 2.32, 9.37], [4.08, 4.3, 4.8], [8.34, 9.61, 8.04], [3.61, 1.66, 11.02], [3.09, 1.58, 4.59], [7.32, 1.03, 10.51], [8.88, 1.78, 8.07], [10.03, 0.68, 1.68], [8.96, 6.8, 5.15], [5.26, 0.95, 1.92], [0.46, 0.04, 4.0], [8.13, 9.35, 11.04], [1.92, 1.46, 2.0], [6.2, 8.13, 10.21], [7.06, 8.43, 4.21], [2.24, 5.11, 6.75], [2.87, 9.3, 3.14], [1.24, 1.66, 10.13], [7.04, 10.98, 5.66], [2.69, 0.42, 8.1], [8.07, 3.66, 9.84], [5.47, 9.57, 8.01], [7.91, 1.78, 3.29]], "Sr": [[0.58, 9.67, 5.96], [4.0, 5.91, 0.08], [5.6, 3.05, 3.27], [9.83, 2.2, 10.76]], "Ta": [[3.8, 8.06, 4.62], [5.63, 1.57, 0.1], [8.51, 0.15, 6.9], [1.32, 1.72, 3.79], [7.11, 4.83, 10.97], [6.98, 7.87, 0.79], [8.95, 3.57, 3.16], [8.94, 8.28, 3.9]]}}, "density": {"method": "The volume that VASP's r²SCAN+rVV10 gave after the learned potential's quench.", "known_error": "It was 4% from the measured density (root mean square) in 45 oxide glasses and dense films.", "g_per_cm3": 7.78}, "thermal_conductivity": {"method": "Calculated by the harmonic theory of Allen and Feldman, in r²SCAN+rVV10 without spin, by our plane-wave PAW DFT code. That relaxed the cell's atoms again at its volume, to 0.003 eV/Å, and found its force constants by perturbation theory, at 500 eV and Γ. They were interpolated to 4×4×4 wavevectors, with the long-ranged forces of the Born charges. A mode's diffusivity sums its couplings to the others by the heat flux, and we gave that sum's delta function a Gaussian's standard deviation of 1 meV, which is four spacings of the lower half of the modes. The modes have Bose–Einstein statistics, and the structure is frozen at every temperature. Anharmonicity, the long free paths of sound waves, any electrons' heat and a film's interfaces are left out.", "known_error": "It usually reads low, and it failed its check on films. For about 55 bulk oxide glasses at room temperature, it gave a median 0.8 of the measured value, and 0.65 to 1.1 for eight in ten. About a quarter of those were measured as diffusivities, which we multiplied by our own heat capacities. For 19 oxide and nitride films the median was 0.8 too, but that range was 0.5 to 1.6, and it predicted the changes between one laboratory's films no better than assuming none. In–Zn and In–Ga–Zn oxides read 0.45 to 0.75, and no oxide of Hf or Zr could be checked. Other temperatures are nearly unchecked, and the cold values can be much lower still, as Si₃N₄'s was at 100 K.", "at_300_k_w_per_m_k": 0.697, "along_x_y_and_z_at_300_k_w_per_m_k": [0.631, 0.699, 0.761], "by_temperature_w_per_m_k": {"100 K": 0.374, "150 K": 0.497, "200 K": 0.587, "250 K": 0.651, "300 K": 0.697, "400 K": 0.753, "500 K": 0.785, "600 K": 0.803}}, "dielectric_response": {"method": "Perturbation theory in r²SCAN+rVV10 by our DFT code, on a shifted 2×2×2 mesh, with the ions' part from the harmonic modes at Γ. One soft mode can dominate that part in a cell.", "known_error": "These weren't themselves checked against measurements. In 356 oxide cells both constants were a median 2% above those of a method in VASP, whose static constant erred by about 25% against measured oxides. That one was 1.6 to 1.8 times too high for five of nine films with much La or Zr, and only 0.4 to 0.6 of the four highest measured constants, those of Nb₂O₅, SrTa₂O₆, LaLuO₃ and a bismuth borate.", "electronic_dielectric_constant": 4.16, "static_dielectric_constant": 20.9, "mean_born_charges_e": {"Hf": 4.72, "La": 4.3, "O": -2.46, "Sr": 2.64, "Ta": 5.78}}, "run_times": ["r²SCAN+rVV10 relaxation, perturbation theory with a field and Allen–Feldman sums in our DFT code (98 atoms): 764 s on 16 vCPUs (AMD EPYC)."]}